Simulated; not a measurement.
{"formula": "TiSe", "space_group": "P2_1/m", "property": "plasma frequency and Fermi velocity", "method": {"name": "r²SCAN+rVV10", "program": "The DFT code and BoltzTraP2 26.3.1", "known_error": "In our tests on 28 metals, its plasma frequencies missed the measured ones by 13% in the median and were mostly too high, most of all in the magnets Fe and FeSn, at 1.7 and 2.6 times the measured."}, "notes": ["BoltzTraP2 interpolated the bands from 15428 irreducible k-points. The sums over the Fermi surface are at 300 K, without spin–orbit coupling. The plasma frequency is Drude's, unscreened. All electrons are taken to have one mean free path λ, which isn't calculated. Correlations that make electrons heavier are left out."], "structure": {"cell": {"a": 3.392, "b": 3.387, "c": 6.427, "beta": 90.53}, "sites": [["Ti", "2e", 0.2416, 0.25, 0.1303], ["Se", "2e", 0.2537, 0.25, 0.7157]], "relaxed_in": "r²SCAN+rVV10", "starting_structure": "a calculated one from the Alexandria database"}, "values": {"plasma_frequency_eV": 2.27, "rms_fermi_velocity_1e5_m_per_s": 2.82, "resistivity_times_mean_free_path_1e-16_ohm_m2": 31.1, "lowest_plasma_frequency_eV": 1.4, "highest_plasma_frequency_eV": 2.6, "resistivity_times_mean_free_path_along_best_axis_1e-16_ohm_m2": 23.1, "resistivity_times_mean_free_path_along_worst_axis_1e-16_ohm_m2": 83.6}, "ground_state": {"method": "r²SCAN+rVV10", "program": "dft", "energy_above_hull_meV_per_atom": 73, "magnetic_order": "none"}, "notes_on_the_results": {"notes": ["The plasma frequency is 2.60 eV along a, 2.60 along b and 1.40 normal to the ab plane, with a root mean square of 2.27. On their own k-mesh, these sums have 0.46 states per eV and atom at the Fermi level.", "The resistivity times λ is 23.1 × 10⁻¹⁶ Ω m² along a, 24.3 along b and 83.6 normal to the ab plane, with a harmonic mean of 31.1.", "The remaining notes are on the crystal's structure and ground state.", "The crystal lies 73 meV per atom above another structure of this formula, one built by analogy with a form of TiS, in space group P-6m2.", "Another structure of this formula, a measured one (COD 1538229) in space group Pnma, lies 54 meV per atom below the crystal."]}, "run_times": {"this_property": ["r²SCAN+rVV10 single point with band energies, 5 runs (4 atoms, 576 k-points): from 13 s to 15 s (both of those: bands at 320 k-points) on 4 vCPUs (AMD EPYC), summing to 71 s.", "r²SCAN+rVV10 single point with band energies, 9 runs (4 atoms, 576 k-points): from 9 s (bands at 714 k-points) to 17 s (bands at 2,674 k-points) on 16 vCPUs (AMD EPYC), summing to 2.0 min.", "BoltzTraP2, band interpolation and Boltzmann transport, 3 runs (4 atoms): from 3 s (4 bands, 270 irreducible k-points) to 15 s (5 bands, 1,910 irreducible k-points) on 4 vCPUs (AMD EPYC), summing to 22 s.", "BoltzTraP2, band interpolation and Boltzmann transport, 2 runs (4 atoms, 5 bands): 81 s (5,348 irreducible k-points) and 13 min (15,428 irreducible k-points) on 32 vCPUs (AMD EPYC).", "Together these used 8.1 vCPU-hours."]}}